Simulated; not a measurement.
{"formula": "Mn5NiRh4", "space_group": "P4/mmm", "property": "optical response and colour of a metal", "method": {"name": "r²SCAN", "program": "dft", "known_error": "In our tests on 21 metals, its reflectance near 633 nm missed the measured one by 4 percentage points in the median, but by 19 to 28 in copper, TiN and AuAl₂, and in an earlier test by 38 in VN."}, "notes": ["The spectrum is that of independent particles, without local fields or spin–orbit coupling. The free electrons' damping isn't calculated, but taken as 0.1 eV. The transitions between bands are smeared by 0.1 eV, and their lifetimes, which would smooth peaks and dips, are left out.", "A reflectance is a flat surface's at normal incidence, and the colour is that of its mirror reflection in daylight. They and ε are means over polarisations. The film is free-standing and has that mean ε, and the sunlight is AM1.5G. The sphere is far smaller than the wavelength, and a value for a range is a mean over photon energy. The dip is the lowest clear local minimum from 390 to 750 nm, and its place is only rough.", "These are the figures of the magnetic order that is given, and can change much with that order. The plasma energy and colour can be far off if the moments are false.", "The lowest plasmon is taken as the first energy at which ε₁ rises through zero with an ε₂ under 2, or under 5 if that zero is sharp.", "The remaining notes are on the crystal's structure and ground state.", "r²SCAN can give a metal moments that are too large, or that the real one lacks, and can choose the wrong order.", "r²SCAN's large moments on Mn made several metals' volumes over 5% too large in our tests."], "values": {"unscreened_plasma_energy_of_free_electrons_eV": 4.64, "least_unscreened_plasma_energy_over_polarisations_eV": 4.34, "polarisation_of_plasmon_and_onset": "none, as they are those of the mean ε", "lowest_plasmon_eV": null, "interband_onset_eV": null, "reflectance_percent": {"450 nm": 43, "550 nm": 53, "633 nm": 60, "650 nm": 61}, "permittivity_at_633_nm": {"ε1": -6.4, "ε2": 19}, "dip_in_reflectance": {"wavelength_nm": 460, "reflectance_percent": 43}, "interband_ε2": {"0.5 eV": 68, "0.75 eV": 31, "1 eV": 26, "1.25 eV": 28, "1.5 eV": 26, "2 eV": 17, "3 eV": 13, "5 eV": 9.9}, "plasmonic_quality_−ε1/ε2_at_633_nm": 0.35, "colour_CIELAB": {"L*": 78, "a*": 3, "b*": 10, "C*": 10}, "sunlight_absorbed_by_an_opaque_piece_percent": 39, "daylight_through_a_10_nm_film_percent": 29, "width_of_hyperbolic_range_eV": 0.0, "absorption_of_a_small_sphere_in_water_um2_per_um3": {"400 to 700 nm": 17, "700 to 1350 nm": 5.2}, "mean_interband_ε2_from_800_to_2500_nm": 31}, "structure": {"cell": {"a": 3.01, "c": 15.001}, "sites": [["Mn", "1a", 0, 0, 0], ["Mn", "2g", 0, 0, 0.2023], ["Mn", "2g", 0, 0, 0.4045], ["Ni", "1d", 0.5, 0.5, 0.5], ["Rh", "2h", 0.5, 0.5, 0.101], ["Rh", "2h", 0.5, 0.5, 0.3035]], "relaxed_in": "r²SCAN", "starting_structure": "a guess, made by putting other elements into another crystal's structure, and relaxing or resizing it with learned potentials"}, "ground_state": {"method": "r²SCAN", "program": "dft", "energy_above_hull_meV_per_atom": 8, "magnetic_order": "ferromagnetic"}, "notes_on_the_results": {"notes": ["The free electrons' plasma energy is 4.64 eV (4.8 across c and 4.3 along c). The mean ε₁ first rises through zero at 2.52 eV, but with an ε₂ of 12 that is too damped to count as a plasmon. The mean ε has no plasmon up to 24 eV.", "Up to 8 eV, the mean ε₂ of the transitions between bands has a local peak of 16 at 4.1 eV. It is already over 1 at 0.3 eV, the lowest energy that is looked at, so no onset is given.", "The absorption of a small sphere of it in water has no strong, clear peak between 0.5 and 5 eV, but rises to 53 μm² per μm³ by 5 eV. The sphere's plasmon needs ε₁ near −3.5 and a small ε₂.", "From 3.93 eV to 4.00 eV, ε₁ is negative for one polarisation and positive for another. But to count as hyperbolic it has to be larger in size than ε₂ in both, and no such range is 0.05 eV wide. Within that stretch it comes nearest at 3.97 eV, where ε is 0.36 + 17i across c and −0.30 + 15i along c."]}, "run_times": {"this_property": ["r²SCAN single point with independent-particle optics (10 atoms, 676 k-points, 338-point k-mesh for the optics, 187 bands, k·p interpolation between the k-points, spin-polarised): 1.7 min on 16 vCPUs (AMD EPYC)."]}}